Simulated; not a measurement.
{"formula": "Ba4SeS3", "space_group": "Cmmm", "property": "point defect", "of": {"defect": "F on Se's site"}, "method": {"name": "r²SCAN+rVV10 supercell at one k-point, searched from several starting structures in PBEsol, corrected for its size, and set against HSE06's band edges", "program": "VASP 6.6.1, with our DFT code for the band edges and the permittivity, and pydefect 0.10.1 for the correction"}, "notes": ["Charges from +1 to −1 were calculated, in a supercell of 48 atoms whose images lie 12.1 Å apart. There, at one mean-value k-point, away from Γ, VASP relaxed ten defect structures with PBEsol, and then, with r²SCAN+rVV10, the best at each charge that the defect held. A relaxation stops, often at its first step in the second functional, once it is predicted to gain under 4 meV more in the first or 8 meV in the second, and that gain is counted. One that runs out of steps may have up to 50 meV left. The size correction (after Kumagai and Oba) uses a static permittivity of 12.7.", "The remaining notes are on the crystal's structure and ground state.", "The gap in r²SCAN+rVV10 is typically 20 to 30% too narrow, by our tests."], "caution": "Some of these results are doubtful; see the notes after them.", "structure": {"cell": {"a": 9.118, "b": 12.894, "c": 4.558}, "sites": [["Ba", "4g", 0.2446, 0, 0], ["Ba", "4j", 0, 0.2473, 0.5], ["Se", "2c", 0.5, 0, 0.5], ["S", "2d", 0, 0, 0.5], ["S", "4e", 0.25, 0.25, 0]], "relaxed_in": "r²SCAN+rVV10", "starting_structure": "a calculated one from the Alexandria database"}, "values": {"host_band_gap_eV": 2.99, "stable_charges": [1, 0], "further_charges_may_be_stable": true, "transition_levels": [{"charges": "+1/0", "above_valence_band_eV": 2.96, "below_conduction_band_eV": 0.04, "kind": "shallow donor"}], "formation_energy_with_fermi_level_at_valence_band_top_eV": {"+1": -2.27, "0": 0.69}, "formation_energy_with_fermi_level_in_mid_gap_eV": -0.77, "growth_for_these_energies": {"favours_the_defect": "most", "chemical_potentials_from_elements_at_0_K_eV": {"F": -6.33, "Se": -4.79}, "in_equilibrium_with": ["the phases into which the crystal would decompose, in its place", "elemental Ba", "solid BaSe from the Materials Project", "solid BaF₂ from the Materials Project"]}}, "ground_state": {"method": "r²SCAN+rVV10", "program": "our DFT code", "energy_above_hull_meV_per_atom": 5, "magnetic_order": "none"}, "notes_on_the_results": {"notes": ["Aligned by the mean electrostatic potential, HSE06's valence-band top lies 0.37 eV below r²SCAN+rVV10's, and its conduction-band bottom 0.29 eV above r²SCAN+rVV10's, whose gap is 2.33 eV with the supercell's settings. Unless it is said below, a deep level stays put while those edges move, so its depth changes by that edge's shift.", "The level (+1/0) is shallow: no deeper state of its electron was found by a search that began in PBEsol, and a hydrogen-like model with a calculated band mass of 0.41 free-electron masses binds it by roughly 0.035 eV.", "At a charge of +1, it has 3 Ba at 2.72 to 2.75 Å, where Se had 6 Ba at 3.26 Å (of which 3 Ba are now 3.83 to 3.89 Å away), and lies 0.8 Å off the site.", "These energies put the crystal 5 meV per atom above its competing phases of other formulas, which is within the functional's error, so it is taken as level with them, which narrows the chemical potentials' range or fixes them.", "At a charge of −1 the extra electrons spread widely from each of the search's usual starting structures that settled in PBEsol, whose conduction band lies too low. So three distorted starting structures were relaxed again at a k-point where that band lies 0.58 eV higher. None gave a settled structure with those electrons localised in the gap. A DX centre isn't ruled out.", "F₂ is taken as no richer than at 1000 K and 1 bar, and all else is at 0 K. With the Fermi level less than 2.27 eV above the valence-band top its energy is below zero, so it would form until it had pushed the Fermi level back.", "Only the nearest neighbours are listed, so longer bonds may be left out. HSE06 often makes so wide a gap too narrow, by a few tenths of an eV or, in the widest, by over 2 eV, so levels may lie further from one edge or both than is given, and one just inside the true gap may be missed. The edges' error also passes into the formation energies of charged states, and of those with a shallow or localised carrier."], "on_the_method": {"known_error": "Twenty donors' levels were 0.15 eV from measured ones on average, but the seven deeper than 0.1 eV were 0.4 off and the worst 1.4; formation energies were 0.5 eV off for Schottky and Frenkel pairs, nearly all in halides, and a like calculation of neutral oxygen vacancies was 0.8 eV off."}}, "run_times": {"this_property": ["Our DFT code, r²SCAN single point, 2 runs (8 atoms): 7 s (32 k-points) and 11 s (128 k-points) on 4 vCPUs (AMD EPYC).", "Our DFT code, r²SCAN single point with band energies, 2 runs (8 atoms, 32 k-points): 9 s (bands at 15 k-points) and 15 s (bands at 63 k-points) on 4 vCPUs (AMD EPYC).", "Our DFT code, HSE06 single point with band energies (8 atoms, 45 k-points, bands at 3 k-points): 53 s on 16 vCPUs (Intel Xeon).", "Our DFT code, r²SCAN single point with band energies (8 atoms, 105 k-points, bands at 4 k-points): 14 s on 4 vCPUs (Intel Xeon).", "Our DFT code, r²SCAN DFPT Γ-point phonons, permittivity and Born charges with their ground state (8 atoms, 54 k-points, further k-points of its own for the field's response): 37 s on 16 vCPUs (Intel Xeon).", "pydefect, finite-size charge corrections, 8 runs: 2 to 3 s each on 4 vCPUs, summing to 17 s.", "Its runs, timed or not, include those on the perfect crystal, and any on an element, but not those behind its hull of competing phases."]}}